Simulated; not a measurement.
{"formula": "Cs2KAlP2", "space_group": "Ibam", "property": "refractive index and optical absorption", "method": {"name": "r²SCAN+rVV10 by independent particles, moved to HSE06's gap, without excitons, local fields, phonons or spin–orbit coupling", "program": "dft", "known_error": "In our tests on 54 crystals with direct gaps over 1.2 eV, it missed the refractive index measured below the gap by 3% on average, while Abbe numbers were about a quarter too high, and absorption near the edge was often only half the measured."}, "notes": ["The onsets share the error of HSE06's gap. In our tests on 150 semiconductors to which it gave 1 to 4 eV, HSE06 missed the measured gap by 0.3 eV on average, and was up to about 1 eV too narrow in ionic ones.", "The remaining notes are on the crystal's structure and ground state.", "The gap in r²SCAN+rVV10 is typically 20 to 30% too narrow, by our tests."], "caution": "Some of these results are doubtful; see the notes after them.", "values": {"refractive_index_at_long_wavelengths": 2.44, "electronic_permittivity": 5.96, "refractive_index_at_589_nm": 2.79, "refractive_index_at_589_nm_by_polarisation": {"along a": 2.85, "along b": 2.73, "along c": 2.81}, "birefringence_at_long_wavelengths": 0.057, "birefringence_at_589_nm": 0.123, "abbe_number": null, "onset_of_direct_absorption_at_1_per_μm_eV": 2.03, "onset_above_band_gap_eV": 0.14, "onset_of_direct_absorption_at_10_per_μm_eV": 2.62, "direct_absorption_at_589_nm_per_μm": 1.2, "efficiency_of_an_ideal_solar_cell_0.5_μm_thick_by_direct_absorption_percent": 19.5}, "structure": {"cell": {"a": 7.417, "b": 15.579, "c": 6.519}, "sites": [["Cs", "8j", 0.247, 0.3226, 0], ["K", "4a", 0, 0, 0.25], ["Al", "4b", 0.5, 0, 0.25], ["P", "8j", 0.1753, 0.5825, 0]], "relaxed_in": "r²SCAN+rVV10", "starting_structure": "a calculated one from the Alexandria database"}, "ground_state": {"method": "r²SCAN+rVV10", "program": "dft", "energy_above_hull_meV_per_atom": 0, "magnetic_order": "none"}, "notes_on_the_results": {"notes": ["Every transition is moved up by 0.37 eV, which makes the least direct gap 1.89 eV, as in HSE06. That is also its band gap.", "The transition across r²SCAN+rVV10's least direct gap, at Γ, is forbidden or nearly so: its Kane energy 2|p|²/m is under 0.01 eV. The first transition at that point whose mean Kane energy is 1 eV or more lies 0.43 eV higher.", "Some polarisation reaches 1 per μm at 1.94 eV, and at 2.41 eV all of them do, a spread of 0.46 eV. By axis, it is first reached at 2.32 eV along a, 2.41 eV along b and 1.94 eV along c.", "Up to 9 eV, the mean ε₂, smoothed by 0.1 eV, has peaks of 6.0 at 3.3 eV and 10 at 4.7 eV.", "Light of 589 nm lies above the direct gap, so the index there is the real part of a complex one, which we haven't tested and which can change fast with the wavelength. The mean index rises by 0.4340 from 656 to 486 nm, for an Abbe number of 4.1, which doesn't count, since the crystal absorbs at or near those wavelengths.", "Sunlight (AM1.5G) offers 17.2 mA/cm² above the band gap of 1.89 eV, of which a film 500 nm thick on a mirror, with no reflection at its front, absorbs 13.4. With only the radiative loss of a perfect absorber with that gap, a film's efficiency would be 19.5%."]}, "run_times": {"this_property": ["HSE06 single point with band energies (12 atoms, 32 k-points, bands at 5 k-points): 19 s on 16 vCPUs (AMD EPYC).", "r²SCAN+rVV10 single point with independent-particle optics (12 atoms, 48 k-points, 106 bands, k·p interpolation between the k-points): 70 s on 4 vCPUs (AMD EPYC).", "r²SCAN+rVV10 single point with independent-particle optics (12 atoms, 48 k-points, 1 k-point for the optics, 24 empty bands): 41 s on 4 vCPUs (AMD EPYC).", "Together these used 12 vCPU-minutes."]}}